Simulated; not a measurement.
{"title": "A matched pair for the selective deposition of Mo: MoO₂Br₂, with AcOH as the inhibitor, on W(110) and on Si₃N₄", "precursor": "MoO₂Br₂ [dibromodioxomolybdenum]", "inhibitor": "AcOH [acetic acid]", "co-reactant": "H₂ [hydrogen]", "series": ["Selective deposition: each precursor, after AcOH [acetic acid], on two surfaces. The first is bare W(110), and the second is amorphous Si₃N₄ with 4.3 NH₂ and 4.3 NH per nm²", "Selective deposition: MoO₂Br₂ [dibromodioxomolybdenum], after each inhibitor, on two surfaces. The first is bare W(110), and the second is amorphous Si₃N₄ with 4.3 NH₂ and 4.3 NH per nm²"], "method": "Plane-wave PAW DFT, on periodic slabs. Learned potentials quenched any glass and proposed the poses and paths, and r²SCAN+rVV10 refined the lowest, so it gives the structures, bond lengths and charges. The other functionals' energies are single points on those structures, with hybrids only where the slab has a gap. A lower pose or path may exist, and only a few sorts of first reaction were searched. On a layer those were up to three sorts at what is left of the surface, and one attack on the inhibitor.", "known_errors": "Such calculations failed our test of whether they predict a measured selectivity. A kinetic rule, which we fixed beforehand, turned their energies into a call of growth on one surface, on the other, or with no selectivity. It was right for 22 of 50 published cases (44%), where always saying “no selectivity” is right for 25. Of the 25 selective cases it got 6 and had 3 backwards, and it called 9 of the other 25 selective. Where all the functionals agreed it was right for 19 of 38. On 24 further cases it got 11, as does that same guess. This tests the slabs, the energies and that rule together, and says nothing of any one energy's accuracy. The simpler comparisons of rates that are given here weren't tested themselves, and neither they nor the methods' agreement should be read as a forecast of whether or where a film grows. Each surface is one small, ideal patch, which is taken to stay as it is. A rate is that of the most reactive site that was found, however scarce, so a face with few such sites can seem as reactive as one with many. Steps, grain boundaries, dirt, later reactions, the precursor's decomposition in the gas and the growth of nuclei are left out, so a ratio of first steps' rates isn't a film's selectivity. This method's transition states missed our check against measurements: r²SCAN+rVV10 put 18 of 19, mostly of small molecules on silicon and metals, lower against the gas than experiments do, and was off by 0.38 eV on average (76% of their mean size, or 3.7 decades in a rate at 250 °C), and rev-vdW-DF2 by 0.30 eV (59%). A second check judged r²SCAN+rVV10's mean errors by pass marks that we fixed beforehand. Its measurements are mostly of small molecules, and its desorptions mostly of weakly bound ones, near 200 K. The 55 free-energy barriers to desorption from metals were 22% off, mostly too high, which passes, but is no better than guessing one value for all (rev-vdW-DF2 was 30% off, mostly too low, and misses). Without Au and Ag r²SCAN+rVV10's error is 32%, which would miss. The 31 on bare oxides and graphite were 18% off, which passes (rev-vdW-DF2 was 29% off, and misses). The 20 prefactors of desorption were 1.5 decades off, mostly too high, which only just passes, but is no better than guessing one value for all. The 16 free-energy barriers to a first reaction on metals were 26% off, mostly too low, which misses (rev-vdW-DF2 was 26% off, mostly too low, and misses). The 14 free-energy barriers to a layer's decomposition on metals were 51% off, mostly too high, which misses, and is no better than guessing one value for all (rev-vdW-DF2 was 50% off, and misses). The worst was four times too high, in a perfect layer that left its fragments no free site, and 3 more layers gave no value. The 10 chances that a precursor reacts at a collision were 4.2 decades off, too high in 8, which misses, and is no better than guessing one value for all (rev-vdW-DF2 was 4.0 decades off, too high in 8, and misses). About half of those references are our estimates from the dose that saturates a face, whereas the calculation is for its best site. The 12 chances that H₂ or CH₄ reacts at a collision with a metal were 1.6 decades off, too high in 12, which passes (rev-vdW-DF2 was 1.0 decades off, too high in 10, and passes). The 43 full layers' densities were 27% off, which misses. On metals the outcome was right for 42 of 43 molecules that react on heating, and 18 of 27 that leave whole, which misses. Another 5 of its slowest cases hadn't ended. No rate was checked for a precursor of Mo, Ru or Hf, on a native oxide, or for any precursor on a layer. The Si₃N₄ slab isn't in its lowest form. The values here count from the slab as it was prepared, unless they say otherwise.", "definitions": "Energies are electronic ones, in eV, with no zero-point term. A binding energy, a top and a reaction energy count from the surface and the molecule apart, and are negative where they lie lower. A reaction's top is its highest saddle, or what stands in for one, and its products may lie higher still. Its barrier is that top above the whole molecule's bound state, as it's given. No barrier was searched between that state and the gas or a path's start, so the desorption barrier is taken as the binding's size. A reaction's values are those of the site where its path was followed, and its product may lie lower at another. A table of the fastest reaction's rates takes each method's own fastest at each temperature. But on a layer each reaction's way in from the gas was followed too, and gives the top where it's the harder step. A layer's loss counts from the intact layer, with any co-reactant apart. It's that of one of the better-held molecules, so a weaker one may go sooner, and the last ones later. A method that has no value for it is given r²SCAN+rVV10's in the fates. Those and the uptakes are a freshly dosed layer's, before any co-reactant. A star marks what is bound to the surface, and ·H a molecule or ligand that has taken up a hydrogen.", "rates": {"about": "Rates are by transition-state theory, from each named method's energies on r²SCAN+rVV10's structures, with a value for each temperature. The spread is the range of the methods' logarithms. rev-vdW-DF2 and optB88-vdW are close kin, so their agreement shows little. Gases are ideal, with their translation, rigid rotation, symmetry number and spin. Calculated vibrations are r²SCAN+rVV10's harmonic ones, of the whole molecule and of the surface's light atoms that it engages. A small imaginary one counts as real, and any under 50 cm⁻¹ is raised to that. Vibrations from the clean face are r²SCAN+rVV10's harmonic ones for the same sort of state without the inhibitor, so they leave out any entropy that crowding takes. Estimated vibrations come from a rule of ours, which turns a gas's rigid motions into soft vibrations and is fitted to calculated ones, so their prefactors are only typical ones. On 919 calculated states, most of them outside that fit, it misses the free energy's thermal part by 12% on average (about 13-fold in a rate at 280 °C), and by far more with bulky ligands, so it's shifted to match a like calculated state where there is one. Every site is taken to cover 0.2 nm², to match the calculated one, to ignore its neighbours and to trap each molecule that strikes it while it's empty. Desorption follows from that by detailed balance. “At once” marks a constant over kT/h, about 10¹³ s⁻¹, where this theory fails and no spread is given. A reaction's rate is how fast an unreacted site is converted for good, if that were its only reaction. A product can fall back until its by-product leaves, or until a further step uses it up, which is assumed to take a second. Only the time that a site spends unreacted is counted, so a rate can exceed that step's. A layer's group that leaves as a molecule counts as lost only once it's in the gas. An H atom that splits off an arriving molecule on a metal is assumed not to return. The rate includes the wait for a molecule, so it can't exceed the collisions, and methods that all reach that limit may still differ on the barrier. Tunnelling, other conformers and a weakly bound molecule's free gliding are left out, so the spread isn't the whole error. These are single steps on an ideal face, and not rates of growth.", "celsius": [250, 400, 550], "pressures_Pa": {"precursor": 10, "inhibitor": 100, "co-reactant": 100}}, "surfaces": {"W(110)": {"is": "bare W(110)", "work_function_eV": {"r²SCAN+rVV10": 4.99}}, "Si₃N₄": {"is": "amorphous Si₃N₄ with 4.3 NH₂ and 4.3 NH per nm²", "note": "This is one patch of 1.2 nm² of one glass, whose sites differ from each other and from other patches'. Its top has tetrahedra that share an edge, which may be unusually reactive.", "slab's_band_edges_from_the_vacuum_eV": {"r²SCAN+rVV10": {"highest_filled": -4.53, "lowest_empty": -0.76}, "HSE06-D3(BJ)": {"highest_filled": -5.15, "lowest_empty": -0.75}}}}, "precursor_on_the_clean_surfaces": {"Si₃N₄": {"cell": "1.16 nm², 105 atoms before the gas, 1×1 k-points and 540 eV", "whole_molecule": {"held_by": "1 bond between its Mo and the face's N and 2 hydrogen bonds between its O and the face's H", "shortest_distances_Å": {"its Mo to the face's N": 2.26, "its O to the face's H": 2.25}, "its_most_stretched_bond": "Mo–Br, by 6%", "bader_charge_of_the_bound_molecule_e": -0.24, "binding_energy_eV": {"r²SCAN+rVV10": -1.52, "rev-vdW-DF2": -1.35, "optB88-vdW": -1.52, "HSE06-D3(BJ)": -1.79, "spread": "0.44 eV (29%)"}, "vibrations": "calculated", "desorption": {"log10_prefactor_per_second_at_400_C": 17.8, "log10_rate_constant_per_second": {"r²SCAN+rVV10": [4.6, 7.6, 9.4], "rev-vdW-DF2": [6.3, 8.9, 10.5], "optB88-vdW": [4.6, 7.5, 9.4], "HSE06-D3(BJ)": [2.0, 5.5, 7.7], "spread": [4.3, 3.4, 2.8]}}}, "fastest_reaction_by_r²SCAN+rVV10_at_400_C": {"equation": "N–H* + MoO₂Br₂ → N–MoO₂Br* + HBr (one of its paths)", "sort": "exchange of its Br with the face's N–H", "lengths_at_its_top_Å": {"N–H, parting": 2.17, "Mo–Br, parting": 4.52, "Mo–N, forming": 2.0}, "reaction_energy_with_the_by_product_in_the_gas_eV": {"r²SCAN+rVV10": -0.35, "rev-vdW-DF2": -0.3, "optB88-vdW": -0.39, "HSE06-D3(BJ)": -0.64, "ωB97M-V": -0.5, "spread": "0.34 eV (97%)"}, "desorption_barrier_of_the_by_product_eV": {"rev-vdW-DF2": 1.03, "optB88-vdW": 1.08, "HSE06-D3(BJ)": 1.24, "ωB97M-V": 1.05}, "vibrations": "calculated", "log10_prefactor_per_second_at_400_C": 13.8, "notes_on_the_results": {"doubts": ["Bonds other than its own changed too, and the energies include that.", "At its path's end the HBr has given its proton to another atom, so its desorption energy includes its forming again."]}}, "other_reactions": [{"equation": "N–H* + MoO₂Br₂ → N–MoOBr₂(OH)*", "no_result": "DFT followed it, but its top, its product or its rate was unsound, so its values are left out. As calculated it wasn't clearly faster than those that are given, though it might be."}, {"equation": "N–H* + MoO₂Br₂ → N–MoO₂Br* + HBr (one of its paths)", "r²SCAN+rVV10": {"reaction_energy_with_the_by_product_in_the_gas_eV": -0.06, "the_same_with_the_product_settled_to_a_lower_form_which_the_rates_do_not_use_eV": -0.19}, "notes_on_the_results": {"doubts": ["At its path's end the HBr has given its proton to another atom, so its desorption energy includes its forming again."]}}, {"equation": "MoO₂Br₂ → MoO₂Br₂*, with new covalent bonds", "doubts": ["Some of these results are doubtful; see the notes after them."], "r²SCAN+rVV10": {"reaction_energy_eV": -1.52}, "notes_on_the_results": {"doubts": ["At 400 °C its product mostly falls back.", "Its reaction energy is that of a lower form of the product, to which no way was calculated."]}}]}}, "inhibitor_on_the_clean_surfaces": {"W(110)": {"doubts": ["Some of these results are doubtful; see the notes after them."], "whole_molecule": {"held_by": "1 bond between its C and the face's W and 3 bonds between its O and the face's W", "shortest_distances_Å": {"its C to the face's W": 2.2, "its O to the face's W": 2.11}, "its_most_stretched_bond": "C–O, by 21%", "bader_charge_of_the_bound_molecule_e": -1.06, "binding_energy_eV": {"r²SCAN+rVV10": -2.12, "rev-vdW-DF2": -1.82, "optB88-vdW": -1.83, "spread": "0.30 eV (14%)"}, "vibrations": "calculated", "desorption": {"log10_prefactor_per_second_at_400_C": 18.6, "log10_rate_constant_per_second": {"r²SCAN+rVV10": [-1.2, 3.3, 6.0], "rev-vdW-DF2": [1.7, 5.5, 7.9], "optB88-vdW": [1.6, 5.4, 7.8], "spread": [2.9, 2.2, 1.9]}}}, "fastest_reaction_by_r²SCAN+rVV10_at_400_C": {"equation": "AcOH → OAc* + H*, by O–H scission", "sort": "scission of its O–H bond", "lengths_at_its_top_Å": {"O–H, parting": 1.28}, "bader_charge_of_the_gas's_atoms_at_its_end_e": -1.18, "vibrations": "calculated and estimated", "log10_prefactor_per_second_at_400_C": 15.2}, "other_reactions": [{"equation": "AcOH → C₂H₃O₂* + H*, by C–H scission", "doubts": ["Some of these results are doubtful; see the notes after them."], "notes_on_the_results": {"doubts": ["Its reaction energy is that of a lower form of the product, to which no way was calculated."]}}], "notes_on_the_results": {"doubts": ["The bound molecule has a bond far longer than in the gas (C–O, by 21%), so it's only loosely called whole."]}}, "Si₃N₄": {"cell": "1.16 nm², 105 atoms before the gas, 1×1 k-points and 540 eV", "whole_molecule": {"held_by": "1 hydrogen bond between its H and the face's N and 2 hydrogen bonds between its O and the face's H", "shortest_distances_Å": {"its H to the face's N": 1.56, "its O to the face's H": 1.89}, "its_most_stretched_bond": "O–H, by 8%", "bader_charge_of_the_bound_molecule_e": -0.1, "binding_energy_eV": {"r²SCAN+rVV10": -1.02, "rev-vdW-DF2": -0.93, "optB88-vdW": -1.04, "HSE06-D3(BJ)": -1.05, "ωB97M-V": -0.95, "spread": "0.12 eV (12%)"}, "vibrations": "calculated", "desorption": {"log10_prefactor_per_second_at_400_C": 18.0, "log10_rate_constant_per_second": {"r²SCAN+rVV10": [9.0, 11.1, 12.3], "rev-vdW-DF2": [9.9, 11.7, 12.9], "optB88-vdW": [8.9, 10.9, 12.2], "HSE06-D3(BJ)": [8.8, 10.9, 12.1], "ωB97M-V": [9.8, 11.6, 12.8], "spread": [1.1, 0.8, 0.8]}}}, "fastest_reaction_by_r²SCAN+rVV10_at_400_C": {"equation": "NH₂* + AcOH → OAc* + NH₃", "doubts": ["Some of these results are doubtful; see the notes after them."], "sort": "condensation of its O–H with the face's N–H group", "lengths_at_its_top_Å": {"O–H, parting": 1.55, "H–N, forming": 1.07, "Si–O, forming": 2.17}, "reaction_energy_with_the_by_product_in_the_gas_eV": {"r²SCAN+rVV10": -0.68, "rev-vdW-DF2": -0.58, "optB88-vdW": -0.68, "HSE06-D3(BJ)": -0.63, "ωB97M-V": -0.69, "spread": "0.11 eV (16%)"}, "desorption_barrier_of_the_by_product_eV": {"r²SCAN+rVV10": 0.33, "rev-vdW-DF2": 0.28, "optB88-vdW": 0.34, "HSE06-D3(BJ)": 0.29, "ωB97M-V": 0.34, "spread": "0.06 eV (18%)"}, "vibrations": "calculated and estimated", "log10_prefactor_per_second_at_400_C": 13.3, "notes_on_the_results": {"doubts": ["Its top has no imaginary vibration among the atoms that were moved, so it's very flat, or needs more of the face to move."]}}, "other_reactions": [{"equation": "AcOH → OAc* + H*, by O–H scission, opening one of the face's Si–N bonds", "notes_on_the_results": {"doubts": ["At 400 °C its product mostly falls back."]}}]}}, "inhibitor_layers": {"W(110)": {"molecules_in_the_cell": 11, "molecules_per_nm2": 7.4, "height_Å": 4.7, "bonds_to_the_face": {"O–W": {"for_each_molecule": 1.9, "mean_Å": 2.08}}, "share_of_the_face_hidden_from_above": 0.98, "widest_opening_from_above_Å": 0.5, "widest_opening_with_one_missing_Å": 0.9, "energy_of_adding_the_first_eV": {"r²SCAN+rVV10": -2.27, "rev-vdW-DF2": -2.1, "optB88-vdW": -2.2, "spread": "0.17 eV (7%)"}, "loss_by_heat": {"equation": "C₂H₃O₂* → C₂H₃O* + O*", "doubts": ["An acid's layer on a metal may also decompose by C–H scission, which wasn't searched, and so may go far sooner than this.", "Some of these results are doubtful; see the notes after them."], "reaction_energy_eV": {"r²SCAN+rVV10": 2.0, "rev-vdW-DF2": 1.94, "optB88-vdW": 1.96, "spread": "0.06 eV (3%)"}, "vibrations": "calculated and estimated", "log10_rate_of_crossing_its_top_per_molecule_per_second": {"r²SCAN+rVV10": [-7.5, -2.8, 0.1], "rev-vdW-DF2": [-6.8, -2.3, 0.6], "optB88-vdW": [-7.2, -2.6, 0.3], "spread": [0.7, 0.5, 0.5]}, "notes_on_the_results": {"doubts": ["By r²SCAN+rVV10 at 400 °C its product mostly falls back, so its rate of crossing is an upper limit on its decomposing by this path.", "In C₂H₃O₂* → C₂H₃O* + O* nothing was followed to the gas. Its products lie where the path ended, which may be far above their lowest places. So the molecule may decompose nearly as fast as it crosses that top.", "The layer is crowded, in that its weakest molecule gains 1.5 eV less than a lone one in r²SCAN+rVV10. Any one molecule's loss can relieve that, so a fast loss may only thin the layer."]}}, "loss_by_H₂": {"equation": "C₂H₃O₂* + H₂ → AcOH + H*", "doubts": ["Some of these results are doubtful; see the notes after them."], "reaction_energy_with_the_by_product_in_the_gas_eV": {"r²SCAN+rVV10": 1.76, "rev-vdW-DF2": 1.6, "optB88-vdW": 1.8, "spread": "0.20 eV (11%)"}, "vibrations": "calculated", "log10_rate_per_molecule_per_second": {"r²SCAN+rVV10": [-12.2, -8.5, -6.2], "rev-vdW-DF2": [-12.7, -8.9, -6.5], "optB88-vdW": [-13.0, -9.2, -6.7], "spread": [0.8, 0.7, 0.5]}, "notes_on_the_results": {"doubts": ["The layer is crowded, in that its weakest molecule gains 1.5 eV less than a lone one in r²SCAN+rVV10. Any one molecule's loss can relieve that, so a fast loss may only thin the layer."]}}}, "Si₃N₄": {"form": "a layer of C₂H₃O₂ from AcOH, held by O–Si bonds, in place of some of the face's NH₂ (AcOH + NH₂* → C₂H₃O₂* + NH₃)", "molecules_in_the_cell": 5, "molecules_per_nm2": 4.3, "height_Å": 2.9, "bonds_to_the_face": {"O–Si": {"for_each_molecule": 1.0, "mean_Å": 1.67}}, "hydrogen_bonds": {"the face's N–H to its O": {"for_each_molecule": 0.6, "mean_Å": 2.16}}, "share_of_the_face_hidden_from_above": 0.73, "widest_opening_from_above_Å": 3.4, "widest_opening_with_one_missing_Å": 3.4, "face's_protons_left_in_the_cell": {"N–H": 5}, "energy_of_adding_the_first_eV": {"r²SCAN+rVV10": -0.74, "rev-vdW-DF2": -0.68, "optB88-vdW": -0.79, "HSE06-D3(BJ)": -0.7, "ωB97M-V": -0.77, "spread": "0.11 eV (15%)"}, "loss_by_heat": {"equation": "C₂H₃O₂* + H* → AcOH", "doubts": ["Some of these results are doubtful; see the notes after them."], "note": "In r²SCAN+rVV10 its top is crossed far faster than this, and the rate is set by the escape of what leaves.", "reaction_energy_with_the_by_product_adsorbed_eV": {"r²SCAN+rVV10": 1.95, "rev-vdW-DF2": 1.85, "optB88-vdW": 1.94, "HSE06-D3(BJ)": 1.97, "ωB97M-V": 2.05, "spread": "0.20 eV (10%)"}, "reaction_energy_with_the_by_product_in_the_gas_eV": {"r²SCAN+rVV10": 4.13, "rev-vdW-DF2": 3.84, "optB88-vdW": 4.05, "HSE06-D3(BJ)": 4.16, "ωB97M-V": 4.24, "spread": "0.40 eV (10%)"}, "vibrations": "calculated", "log10_rate_per_molecule_per_second": {"r²SCAN+rVV10": [-20.9, -12.2, -6.8], "rev-vdW-DF2": [-18.1, -10.1, -5.0], "optB88-vdW": [-20.1, -11.7, -6.3], "HSE06-D3(BJ)": [-21.1, -12.4, -7.0], "ωB97M-V": [-21.9, -13.1, -7.5], "spread": [3.8, 3.0, 2.5]}, "notes_on_the_results": {"doubts": ["One of its bonds parts where no saddle was located, so its saddle is that of another stage.", "Its saddle is very loose, or another motion's.", "The layer is crowded, in that its weakest molecule gains 0.3 eV less than a lone one in r²SCAN+rVV10. Any one molecule's loss can relieve that, so a fast loss may only thin the layer."]}}, "loss_by_H₂": {"equation": "C₂H₃O₂* + H₂ → AcOH + H*", "doubts": ["Some of these results are doubtful; see the notes after them."], "reaction_energy_with_the_by_product_in_the_gas_eV": {"r²SCAN+rVV10": 1.1, "rev-vdW-DF2": 0.97, "optB88-vdW": 1.14, "HSE06-D3(BJ)": 0.94}, "vibrations": "calculated", "log10_rate_per_molecule_per_second": {"r²SCAN+rVV10": [-16.2, -12.0, -9.4], "rev-vdW-DF2": [-15.8, -11.7, -9.1], "optB88-vdW": [-16.5, -12.2, -9.5], "HSE06-D3(BJ)": [-16.4, -12.1, -9.4], "ωB97M-V": [-18.3, -13.7, -10.7], "spread": [2.5, 2.0, 1.6]}, "notes_on_the_results": {"doubts": ["The layer is crowded, in that its weakest molecule gains 0.3 eV less than a lone one in r²SCAN+rVV10. Any one molecule's loss can relieve that, so a fast loss may only thin the layer."]}}}}, "precursor_on_a_full_layer": {"W(110)": {"note": "These take the layer as given, though r²SCAN+rVV10 doesn't show it to stay at 550 °C.", "cell": "1.48 nm², with 161 atoms in the slab and its layer, 2×2 k-points and a cutoff of 540 eV", "doubts": ["Some of these results are doubtful; see the notes after them."], "whole_molecule": {"held_by": "the charge that it has traded with the surface, with no bond or hydrogen bond, going by distances", "shortest_distances_Å": {"its Mo to an inhibitor's H": 3.03}, "height_of_its_Mo_above_the_undisturbed_layer's_highest_heavy_atom_Å": 3.2, "bader_charge_of_the_bound_molecule_e": -0.51, "binding_energy_eV": {"r²SCAN+rVV10": -0.88, "rev-vdW-DF2": -0.76, "optB88-vdW": -0.91, "spread": "0.15 eV (17%)"}, "vibrations": "estimated", "desorption": {"log10_prefactor_per_second_at_400_C": 17.0, "log10_rate_constant_per_second": {"r²SCAN+rVV10": [9.9, 11.5, 12.5], "rev-vdW-DF2": [11.0, 12.4, 13.2], "optB88-vdW": [9.6, 11.3, 12.3], "spread": [1.4, 1.1, 0.9]}}}, "fastest_reaction_by_r²SCAN+rVV10_at_400_C": {"equation": "MoO₂Br₂ → MoO₂Br* + Br*", "doubts": ["Some of these results are doubtful; see the notes after them."], "sort": "scission of its Mo–Br bond", "lengths_at_its_top_Å": {"Mo–Br, parting": 2.96}, "vibrations": "from the clean face and estimated", "log10_prefactor_per_second_at_400_C": 11.1, "notes_on_the_results": {"doubts": ["By r²SCAN+rVV10 at 400 °C its product mostly falls back, so its rate rests on the assumed further step, and would be higher if that is quicker.", "Its saddle wasn't followed down to the reactants and the products.", "The search moved inhibitors by up to 2.3 Å across the face, and the energies include that. No barrier to those moves was calculated, so the layer may block more than this shows."]}}, "notes_on_the_results": {"doubts": ["The bound precursor is partly or wholly an ion, with no bond to the face or the layer. Such ions repel, so this binding holds only for about one to a cell, and doesn't show that they would fill the sites. No hybrid checked that transfer of charge, which semilocal functionals tend to overstate."]}}, "Si₃N₄": {"cell": "1.16 nm², with 125 atoms in the slab and its layer, 1×1 k-points and a cutoff of 540 eV", "doubts": ["Some of these results are doubtful; see the notes after them."], "not_searched": ["The clean face's reaction N–H* + MoO₂Br₂ → N–MoOBr₂(OH)* wasn't searched here."], "whole_molecule": {"held_by": "bonding of its Mo to the face's N and hydrogen bonding of its O to the face's H", "shortest_distances_Å": {"its O to the face's H": 2.04, "its Mo to the face's N": 2.25}, "height_of_its_Mo_above_the_undisturbed_layer's_highest_heavy_atom_Å": -0.9, "bader_charge_of_the_bound_molecule_e": -0.2, "binding_energy_eV": {"r²SCAN+rVV10": -0.98, "rev-vdW-DF2": -0.74, "optB88-vdW": -1.01, "HSE06-D3(BJ)": -1.14, "spread": "0.40 eV (41%)"}, "vibrations": "estimated", "desorption": {"log10_prefactor_per_second_at_400_C": 17.7, "log10_rate_constant_per_second": {"r²SCAN+rVV10": [8.1, 10.3, 11.6], "rev-vdW-DF2": [10.5, 12.1, 13.1], "optB88-vdW": [7.9, 10.1, 11.5], "HSE06-D3(BJ)": [6.6, 9.1, 10.6], "spread": [3.9, 3.0, 2.5]}}}, "fastest_reaction_by_r²SCAN+rVV10_at_400_C": {"equation": "N–H* + MoO₂Br₂ → N–MoO₂Br* + HBr", "sort": "exchange of its Br with the face's N–H", "lengths_at_its_top_Å": {"N–H, parting": 1.5, "H–Br, forming": 1.59, "Mo–N, forming": 1.97}, "reaction_energy_with_the_by_product_in_the_gas_eV": {"r²SCAN+rVV10": 0.0, "rev-vdW-DF2": 0.1, "optB88-vdW": -0.08, "HSE06-D3(BJ)": -0.21, "spread": "0.31 eV"}, "desorption_barrier_of_the_by_product_eV": "The products lie under 0.1 eV higher apart than where the path ended, which may be a strained state.", "vibrations": "calculated and from the clean face and estimated", "log10_prefactor_per_second_at_400_C": 13.2}, "other_reactions": [{"equation": "MoO₂Br₂ → MoO₂Br₂*, with new covalent bonds", "notes_on_the_results": {"doubts": ["At 400 °C its product mostly falls back."]}}], "notes_on_the_results": {"doubts": ["D3's coefficients for Mo switch near these structures, by a step of about 0.12 eV for each such atom, so HSE06-D3(BJ)'s values are less sure."]}}}, "precursor_on_a_layer_with_one_molecule_missing": {"W(110)": {"note": "These take the layer as given, though r²SCAN+rVV10 doesn't show it to stay at 550 °C.", "cell": "1.48 nm², with 154 atoms in the slab and its layer, 2×2 k-points and a cutoff of 540 eV", "doubts": ["Some of these results are doubtful; see the notes after them."], "whole_molecule": {"held_by": "the charge that it has traded with the surface, with no bond or hydrogen bond, going by distances", "shortest_distances_Å": {"its O to an inhibitor's H": 2.27}, "height_of_its_Mo_above_the_undisturbed_layer's_highest_heavy_atom_Å": 3.2, "bader_charge_of_the_bound_molecule_e": -0.58, "binding_energy_eV": {"r²SCAN+rVV10": -1.0, "rev-vdW-DF2": -0.86, "optB88-vdW": -1.01, "spread": "0.15 eV (15%)"}, "vibrations": "estimated", "desorption": {"log10_prefactor_per_second_at_400_C": 17.0, "log10_rate_constant_per_second": {"r²SCAN+rVV10": [8.7, 10.6, 11.7], "rev-vdW-DF2": [10.1, 11.7, 12.6], "optB88-vdW": [8.6, 10.5, 11.7], "spread": [1.5, 1.2, 0.9]}}}, "other_reactions": [{"equation": "MoO₂Br₂ → MoO₂Br* + Br*", "doubts": ["Some of these results are doubtful; see the notes after them."], "r²SCAN+rVV10": {"reaction_energy_eV": 0.18}, "notes_on_the_results": {"doubts": ["It rises to its products, with no saddle.", "At 400 °C its product mostly falls back.", "Its product has a MoO₂Br with no bond to the face or the layer. Whether that would stay wasn't calculated.", "The search moved inhibitors by up to 2.7 Å across the face, and the energies include that. No barrier to those moves was calculated, so the layer may block more than this shows."]}}], "notes_on_the_results": {"doubts": ["The bound precursor is partly or wholly an ion, with no bond to the face or the layer. Such ions repel, so this binding holds only for about one to a cell, and doesn't show that they would fill the sites. No hybrid checked that transfer of charge, which semilocal functionals tend to overstate."]}}, "Si₃N₄": {"cell": "1.16 nm², with 121 atoms in the slab and its layer, 1×1 k-points and a cutoff of 540 eV", "doubts": ["Some of these results are doubtful; see the notes after them."], "not_searched": ["The clean face's reaction N–H* + MoO₂Br₂ → N–MoOBr₂(OH)* wasn't searched here."], "whole_molecule": {"held_by": "bonding of its Mo to the face's N, bonding of its Mo to an inhibitor's O and hydrogen bonding of its O to the face's H", "shortest_distances_Å": {"its O to the face's H": 2.21, "its Mo to an inhibitor's O": 2.3, "its Mo to the face's N": 2.24}, "height_of_its_Mo_above_the_undisturbed_layer's_highest_heavy_atom_Å": -0.8, "bader_charge_of_the_bound_molecule_e": -0.22, "binding_energy_eV": {"r²SCAN+rVV10": -1.34, "rev-vdW-DF2": -1.07, "optB88-vdW": -1.3, "HSE06-D3(BJ)": -1.49, "spread": "0.42 eV (31%)"}, "vibrations": "estimated", "desorption": {"log10_prefactor_per_second_at_400_C": 17.9, "log10_rate_constant_per_second": {"r²SCAN+rVV10": [4.9, 7.8, 9.6], "rev-vdW-DF2": [7.5, 9.9, 11.3], "optB88-vdW": [5.3, 8.1, 9.9], "HSE06-D3(BJ)": [3.5, 6.7, 8.7], "spread": [4.0, 3.2, 2.6]}}}, "fastest_reaction_by_r²SCAN+rVV10_at_400_C": {"equation": "N–H* + MoO₂Br₂ → N–MoO₂Br* + HBr", "sort": "exchange of its Br with the face's N–H", "lengths_at_its_top_Å": {"N–H, parting": 1.59, "Mo–Br, parting": 3.39, "Mo–N, forming": 2.0}, "reaction_energy_with_the_by_product_in_the_gas_eV": {"r²SCAN+rVV10": 0.0, "rev-vdW-DF2": 0.14, "optB88-vdW": -0.01, "HSE06-D3(BJ)": -0.15, "spread": "0.29 eV"}, "desorption_barrier_of_the_by_product_eV": {"r²SCAN+rVV10": 0.36, "rev-vdW-DF2": 0.27, "optB88-vdW": 0.34, "HSE06-D3(BJ)": 0.37, "spread": "0.10 eV (28%)"}, "vibrations": "calculated and from the clean face and estimated", "log10_prefactor_per_second_at_400_C": 13.2}, "other_reactions": [{"equation": "MoO₂Br₂ → MoO₂Br₂*, with new covalent bonds", "r²SCAN+rVV10": {"reaction_energy_eV": -1.27}, "notes_on_the_results": {"doubts": ["At 400 °C its product mostly falls back."]}}], "notes_on_the_results": {"doubts": ["D3's coefficients for Mo switch near these structures, by a step of about 0.12 eV for each such atom, so HSE06-D3(BJ)'s values are less sure."]}}}, "comparison": {"about": "These are calculated steps on ideal slabs, and no forecast of whether or where a film grows, even where the methods agree. A rule that we built on such steps called 22 of 50 published cases of selective deposition rightly (44%), where always saying “no selectivity” gets 25. What follows comes from the same states as the rates above. The precursor's uptake is how often an empty site gains it for at least a second. Where the bound molecule stays that long, every collision is assumed to count, less any that a calculated saddle before that state turns back. Otherwise it's the collisions times the chance of its likeliest reaction that leaves its central atom there. It has a range where a product can fall back or carry that atom off, or where the whole molecule, if it ignored its neighbours, would fill most sites but leaves within a second, as the further step that uses that state up takes a second or no time. Where r²SCAN+rVV10 has a by-product leave within that second, its calculated exit is the further step, and gives no range. By our own criterion the inhibitor stays where a lone molecule takes the layer's form within 100 s at 100 Pa, and then can't return to the gas within a second. A form that loses an H to a metal, or an acidic one to a bare metallic nitride's N or a metal's adsorbed O (whose hop to the metal is assumed), stays instead unless it's over 0.2 eV uphill in free energy, with that H adsorbed or gone as H₂ at 0.1 Pa, and always where we lack the H's energy. The layer is then taken to be complete, unless heat removes one of its molecules, or takes one over the top of a scission on a metal (other than a β hydrogen's), within a second, which may only thin it, and the precursor then has no rate. Nor has it where a form that wouldn't last crosses such a top, or loses one of two fragments other than H, sooner than it returns to the gas. Otherwise, where no form stays the surface is taken to be clean, though a few molecules may still break there, and where only another form does, whose layer wasn't calculated, the precursor has no rate. A layer is full by our own cut-off on what a further molecule gains, and a missing molecule's site is as it was before the inhibitor came. Further bonds, cross-links and reactions of a molecule's leftover ligands are left out, and only a few sorts of loss were searched. A form that has given off a by-product is assumed not to return, though on a hydroxylated oxide it might, by taking a neighbouring OH's proton.", "the_inhibitor's_fate": {"W(110)": {"note": "These leave out a possible way of decomposing, which wasn't searched.", "r²SCAN+rVV10": ["stays", "stays", "may decompose"], "rev-vdW-DF2": ["stays", "stays but may not fill its layer", "may decompose"], "optB88-vdW": ["stays", "stays but may not fill its layer", "may decompose"]}, "Si₃N₄": {"r²SCAN+rVV10": ["stays", "stays", "stays"], "rev-vdW-DF2": ["stays", "stays", "stays"], "optB88-vdW": ["stays", "stays", "stays"], "HSE06-D3(BJ)": ["stays", "stays", "stays"], "ωB97M-V": ["stays", "stays", "stays"]}}, "log10_of_the_precursor's_uptake_on_W(110)_over_that_on_Si₃N₄": {"without the inhibitor": {"r²SCAN+rVV10": [0.0, 0.0, 0.2], "rev-vdW-DF2": [0.0, 0.1, 0.3], "optB88-vdW": [0.0, 0.0, 0.1], "spread": [0.0, 0.1, 0.2]}}, "at_400_C": {"the inhibitor": "By r²SCAN+rVV10, on W(110) the inhibitor stays, and on Si₃N₄ it stays. On W(110) heat breaks up a better-held molecule of the layer in very roughly 10^3 s (C₂H₃O₂* → C₂H₃O* + O*, +2.0 eV), though its fragments lie so high, where its path ended, that they would nearly always rejoin. What that leaves can differ from the calculated gap. On W(110) the layer may decompose far sooner than calculated, by a scission that wasn't searched.", "without the inhibitor": "By r²SCAN+rVV10, on W(110) the precursor binds by 5.6 eV and stays, and is assumed to be taken up at every collision, which is an upper limit, as any barrier on its way in is left out. On Si₃N₄ the precursor is taken up by reacting (N–H* + MoO₂Br₂ → N–MoO₂Br* + HBr (one of its paths)), at about 10^4 s⁻¹. Its calculated uptake is within tenfold on the two by all 3 methods. It's over 1 s⁻¹ on both by all 3 methods."}}}